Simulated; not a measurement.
{"formula": "K3InCl6", "space_group": "P2_1/c", "property": "band gap under pressure", "method": {"name": "r²SCAN+rVV10, from cells of slightly less and more volume with the shape and atoms relaxed, at 0 K", "program": "dft", "known_error": "In our tests of r²SCAN on nine mostly stiff crystals without moments, the gap's dE/d ln V was on average 1.0 eV from the measured one and its dE/dP 7 meV per GPa, though a soft crystal's error per GPa can be many times that."}, "notes": ["The remaining notes are on the crystal's structure and ground state.", "The gap of a halide in r²SCAN+rVV10 is typically 25 to 35% too narrow, by our tests."], "caution": "The crystal's structure or ground state is in some doubt; see the notes after the results.", "values": {"gap_slope_with_pressure_meV_per_GPa": 55.5, "gap_slope_with_log_volume_eV": -1.2, "least_direct_gap_slope_with_log_volume_eV": -1.2, "hydrostatic_bulk_modulus_GPa": 21.5}, "structure": {"cell": {"a": 12.704, "b": 7.592, "c": 12.062, "beta": 108.43}, "sites": [["K", "4e", 0.0934, 0.0579, 0.3543], ["K", "4e", 0.317, 0.5664, 0.2634], ["K", "4e", 0.3184, 0.0723, 0.1148], ["In", "2a", 0, 0, 0], ["In", "2d", 0.5, 0, 0.5], ["Cl", "4e", 0.0971, 0.2158, 0.5995], ["Cl", "4e", 0.122, 0.5007, 0.3749], ["Cl", "4e", 0.1349, 0.6781, 0.6566], ["Cl", "4e", 0.3469, 0.2111, 0.3923], ["Cl", "4e", 0.3475, 0.7061, 0.006], ["Cl", "4e", 0.4993, 0.6378, 0.8074]], "relaxed_in": "r²SCAN+rVV10", "starting_structure": "a measured one from the Crystallography Open Database"}, "ground_state": {"method": "r²SCAN+rVV10", "program": "dft", "energy_above_hull_meV_per_atom": 0, "band_gap_eV": 4.2, "magnetic_order": "none"}, "notes_on_the_results": {"notes": ["With 2% less and more volume (steps of 0.02 in ln V), and the shape and atoms relaxed, the pressure changes by +0.46 and −0.41 GPa, which is a bulk modulus of 21.5 GPa. Each 1% of volume changes a by 0.29%, b by 0.34% and c by 0.35%, and the angles too.", "The r²SCAN+rVV10 gap changes by +23 meV when squeezed and by −25 meV when stretched, so dE/d ln V is −1.20 eV and dE/dP is 55.5 meV per GPa.", "The gap stays direct, so the least direct gap has nearly the same slope.", "The remaining notes are on the crystal's structure and ground state.", "Learned potentials relaxed some other structures of this formula and put them higher, and DFT didn't calculate them, so one may still be lower."]}, "run_times": {"this_property": ["r²SCAN+rVV10 relaxation in a fixed cell, 7 runs (40 atoms, 36 k-points): from 26 s (3 steps) to 2.2 min (4 steps) on 16 vCPUs, summing to 7.5 min.", "r²SCAN+rVV10 single point with band energies, 3 runs (40 atoms, 12 k-points, bands at 10 k-points): 8 to 30 s each on 16 vCPUs, summing to 57 s.", "Together these used 2.3 vCPU-hours."]}}